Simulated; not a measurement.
{"formula": "Ca2LaIr2", "space_group": "Immm", "property": "Mössbauer parameters", "of": {"nucleus": "193Ir"}, "method": {"name": "r²SCAN", "program": "dft", "known_error": "These runs use's own PAW data, which differ from the ground state's."}, "notes": ["Spin–orbit coupling is left out, which can move the gradients at and beside Ir. In our tests it moved some heavy elements' by next to nothing, and Bi's in Bi₂Se₃ by over half."], "structure": {"cell": {"a": 4.432, "b": 6.127, "c": 8.96}, "sites": [["Ca", "4i", 0, 0, 0.3018], ["La", "2b", 0, 0.5, 0.5], ["Ir", "4g", 0, 0.2887, 0]], "relaxed_in": "r²SCAN", "starting_structure": "a calculated one from the Alexandria database"}, "values": {"sites": {"Ir": {"isomer_shift_mm_per_s": 1.87, "quadrupole_splitting_mm_per_s": 3.09, "Vzz_1e21_V_per_m2": 19.3, "asymmetry": 0.49, "Vzz_axis": "along a"}}}, "ground_state": {"method": "r²SCAN", "program": "dft", "energy_above_hull_meV_per_atom": 59, "magnetic_order": "none"}, "notes_on_the_results": {"notes": ["The parameters are for atoms at rest. Velocities are for the γ ray of 73 keV. The splitting has the sign of eQVzz, for the ground level's tabulated quadrupole moment Q of +751 mb (Stone, IAEA, INDC(NDS)-0833, 2021).", "By Löwdin's projections in the DFT code, Ir's d orbitals hold 8.18 electrons, and dxy + dx²−y² − (dxz + dyz)/2 − dz² is −0.09, with z along the axis of Vzz. These counts move charge from anions to cations, so they compare only between sites with like neighbours, and to about 0.03 electron. A positive imbalance makes Vzz more positive, but uneven p orbitals, which aren't counted, often outweigh it.", "The isomer shift is against Ir metal, from the density at the nucleus by a straight line that is fitted to the measured shifts of 7 sites. So few sites make the known error itself unsure, and five of them are complex ions, which we calculated in salts of our own choice."]}, "run_times": {"this_property": ["r²SCAN single point with electric field gradients (5 atoms, 3,600 k-points): 2.4 min on 4 vCPUs (Intel Xeon).", "r²SCAN single point with electric field gradients on a coarser k-mesh as a check (5 atoms, 1,600 k-points): 54 s on 4 vCPUs (Intel Xeon).", "r²SCAN single point (5 atoms, 768 k-points): 15 s on 4 vCPUs (AMD EPYC).", "Together these used 14 vCPU-minutes."]}}